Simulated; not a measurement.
{"formula": "GaAl3O6", "space_group": "P-1", "property": "a calculation that gave no result", "of": {"calculation": "a search for hops in a learned potential", "settings": {"ion": "O", "by": "interstitial"}}, "method": {"name": "a search for hops in a learned potential, for the crystal as relaxed in r²SCAN", "program": "UPET 0.3.1, and the DFT code"}, "notes": ["The remaining notes are on the crystal's structure and ground state.", "The gap in r²SCAN is typically 20 to 30% too narrow, by our tests."], "structure": {"cell": {"a": 5.67, "b": 5.864, "c": 6.13, "alpha": 76.17, "beta": 76.28, "gamma": 89.99}, "sites": [["Ga", "2i", 0.2041, 0.2051, 0.181], ["Al", "2i", 0.2035, 0.7043, 0.1822], ["Al", "2i", 0.3173, 0.0799, 0.6822], ["Al", "2i", 0.3179, 0.579, 0.6813], ["O", "2i", 0.1093, 0.3299, 0.6803], ["O", "2i", 0.1165, 0.8329, 0.6678], ["O", "2i", 0.2577, 0.5078, 0.003], ["O", "2i", 0.2586, 0.9907, 0.0034], ["O", "2i", 0.433, 0.6613, 0.3453], ["O", "2i", 0.4389, 0.1643, 0.3518]], "relaxed_in": "r²SCAN", "starting_structure": "an ordered model of a disordered alloy, made by putting other elements into a structure from the Materials Project or the Crystallography Open Database and relaxing it with the learned potential PET-OMat"}, "ground_state": {"method": "r²SCAN", "program": "dft", "energy_above_hull_meV_per_atom": 12, "magnetic_order": "none"}, "notes_on_the_results": {"notes": ["No barrier is given for interstitial O, since the search in the learned potential failed to reach the saddle of a hop that may decide the barrier, and a second search, in PET-OMat, gave no sound path either. So DFT had no sound path to calculate. The search ran in the learned potential PET-MAD, in a supercell of 80 atoms that repeats every 8.4 Å, with the crystal's lattice held. The interstitial and its saddles were then relaxed again in a cell of 320 atoms (13.6 Å), whose energies are given. The potential has no notion of charge. The interstitial can rest in several forms. Form A is a pair of O atoms 1.47 Å apart that share one O1 site. Form B, which is 0.01 eV higher, is at (0.02, 0.44, 0.54), with 1 Al at 1.85 Å and 1 O at 1.51 Å. Form C, which is 0.21 eV higher, is at (0.09, 0.73, 0.59), with 1 Al at 1.83 Å and 1 O at 1.45 Å. Energies are counted from the interstitial's lowest form. The interstitial's lowest hops are one from form A to form B, in which the interstitial only turns in place, 2 atoms moving by 0.80 and 0.76 Å, with its saddle at 0.17 eV; one from form A to form C, in which 3 atoms move together, by 3.06, 2.22 and 0.80 Å, at 1.28 eV; one from form A to form A, in which 4 atoms move together, by 2.23, 2.22, 0.84 and 0.80 Å, at 1.31 eV; one from form A to form C, in which 3 atoms move together, by 2.23, 0.89 and 0.84 Å, at 1.31 eV; one from form A to form B, in which 3 atoms move together, by 3.37, 2.49 and 0.80 Å, at 2.07 eV. Of 40 candidate hops, 10 were followed to a saddle. As the potential relaxes them, without DFT, the hops that it followed to a saddle cross the crystal along b at 1.31 eV, which is at best an upper limit. That figure doesn't count as a value. Halfway along, and roughly relaxed by the potential in the smaller cell, 3 hops whose saddles weren't reached lie at 0.22 eV, 0.30 eV and 0.69 eV. The search broke down there, so that is no result. Their bands had their highest images at 11.41 eV, 28.15 eV and 2.03 eV when given up, which is no result either. The search was then repeated with PET-OMat as the potential. As the potential relaxes them, without DFT, the hops that it followed to a saddle cross the crystal along b at 1.15 eV, which is at best an upper limit. That figure doesn't count as a value. As the potential relaxes it, a form of the interstitial has equivalent places 0.6 Å apart, which the search counts as one. No saddle was sought for the step between them, so if the path needs that step, the barrier may be higher. Halfway along, and roughly relaxed by the potential in the smaller cell, 2 hops whose saddles weren't reached lie at 0.68 eV and 1.42 eV. The search broke down there, so that is no result. Their bands had their highest images at 4.23 eV and 47.12 eV when given up, which is no result either. Every barrier, place, length and energy here, but the perfect crystal's, comes from structures that the learned potential relaxed and DFT didn't. Fixed settings of the search for hops, unless a run says otherwise: BFGS relaxes the defect's forms to 0.015 eV/Å or for 150 steps, whichever comes first. A band starts with 5 to 9 images between its ends, and has springs of 1 eV/Å² and the improved tangent. FIRE moves it to 0.3 eV/Å or for 25 steps, and then, with its top image climbing and looser limits for the others, to 0.04 eV/Å or for 80 steps. A band that passes a resting place is split there. A top image that hasn't settled is then moved on its own, by BFGS. A hop is given up if its ends relax to other places, if over 0.12 eV/Å is left on its top image, or if an atom jumps over 2.2 Å between images. In a larger cell BFGS relaxes each form and saddle to 0.01 eV/Å or for 110 steps, with a saddle kept from moving along its band. Any band still running 120 minutes into the search is stopped, and so is any relaxation at 180 minutes. Within one search, any second potential only recalculates the energies, with no atom moved, and its figures aren't given here.", "In hindsight, the atoms don't move in step in the hops whose moves are 3.06, 2.22 and 0.80 Å; and 2.23, 2.22, 0.84 and 0.80 Å; and 3.37, 2.49 and 0.80 Å, though they're said to move together. At the top of each path, at least one of them has under a third of the fastest one's pace, for the length of its move."]}, "run_times": {"this_calculation": ["The learned potential PET-MAD, relaxations and nudged elastic bands for an interstitial's hops (81 atoms, at least 10 paths, minima and saddles relaxed again with 321 atoms): 2.1 h on 16 vCPUs (AMD EPYC).", "The learned potential PET-OMat, relaxations and nudged elastic bands for an interstitial's hops (81 atoms, at least 16 paths, minima and saddles relaxed again with 321 atoms): 73 min on 16 vCPUs (AMD EPYC).", "Together these used 52 vCPU-hours."]}}